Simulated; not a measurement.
{"formula": "ScZrFeSi2", "space_group": "C2/m", "property": "electric field gradients and quadrupole couplings", "method": {"name": "r²SCAN", "program": "dft", "known_error": "In our tests on 74 crystals, none a known magnet or with a U, 83 quadrupole couplings lay typically 10% from the measured ones, but small ones can be far off, and in four salts with nearly degenerate d orbitals Fe's Mössbauer splittings were mostly 1.6 to 3 times too large."}, "notes": ["The gradients are for atoms at rest. Vzz is the tensor's principal value of largest size. A coupling is the size of eQVzz/h, for the isotope's tabulated quadrupole moment Q (Stone, IAEA, INDC(NDS)-0833, 2021). A site's number counts its element's sites in the structure's order.", "The gradients are those of the magnetic state, whose order, uneven filling of the orbitals or slight distortion can give a site a gradient or an asymmetry that the structure's symmetry forbids. Where it makes a site's atoms differ, the largest is given. An NQR line leaves out the hyperfine field of that order, which would split it.", "The remaining notes are on the crystal's structure and ground state.", "r²SCAN puts the magnetic metals Cr, Fe and Co too low in energy beside many of their compounds, so one that has been made can seem unstable, most of all where that element is among its competing phases.", "r²SCAN can give a metal moments that are too large, or that the real one lacks, and can choose the wrong order."], "caution": "Some of these results are doubtful; see the notes after them.", "structure": {"cell": {"a": 9.93, "b": 3.915, "c": 9.53, "beta": 118.38}, "sites": [["Sc", "4i", 0.0013, 0, 0.1748], ["Zr", "4i", 0.1878, 0, 0.6033], ["Fe", "4i", 0.2782, 0, 0.1316], ["Si", "4i", 0.3567, 0, 0.9329], ["Si", "4i", 0.4866, 0, 0.6215]], "relaxed_in": "r²SCAN", "starting_structure": "a calculated one from the Open Quantum Materials Database"}, "values": {"sites": {"Sc": {"Vzz_1e21_V_per_m2": -1.25, "asymmetry": 0.22, "Vzz_axis": "at 75° to its shortest bond (to Si)", "isotope": "45Sc", "quadrupole_coupling_size_MHz": 6.66, "highest_NQR_line_MHz": 1.42}, "Zr": {"Vzz_1e21_V_per_m2": 3.89, "asymmetry": 0.8, "isotope": "91Zr", "quadrupole_coupling_size_MHz": 16.5, "highest_NQR_line_MHz": 4.52}, "Fe": {"Vzz_1e21_V_per_m2": -2.39, "asymmetry": 0.81}, "Si1": {"Vzz_1e21_V_per_m2": 2.65, "asymmetry": 0.89}, "Si2": {"Vzz_1e21_V_per_m2": 2.57, "asymmetry": 0.26}}}, "ground_state": {"method": "r²SCAN", "program": "dft", "energy_above_hull_meV_per_atom": 10, "magnetic_order": "antiferromagnetic"}, "notes_on_the_results": {"notes": ["At Zr, Fe, Si1 and Si2, a coarser mesh of k-points may change the gradient by up to a quarter, or by 0.04 × 10²¹ V/m² where it is small.", "Where the asymmetry is near 1, Vzz's sign and axis say little.", "The remaining notes are on the crystal's structure and ground state.", "In its magnetic order, a distortion strains the crystal by up to 0.3% and shifts atoms by up to 0.02 Å, which is averaged out in the structure that is given."]}, "run_times": {"this_property": ["r²SCAN single point with electric field gradients, 2 runs (20 atoms, spin-polarised): 75 s (288 k-points) and 2.2 min (640 k-points) on 16 vCPUs (AMD EPYC)."]}}